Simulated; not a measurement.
{"formula": "Ca2ScOsO6", "space_group": "P2_1/c", "property": "dielectric response", "method": {"name": "r²SCAN finite displacements for the vibrations and the Born charges, by forces and Berry phases, and HSE06 perturbation theory for the electronic permittivity, at 0 K, in its magnetic order", "program": "dft", "known_error": "In our tests of this method on magnetic insulators in which HSE06 gave a value, most of them with a U, the electronic permittivity was typically 5% from the measured one (12 crystals, whose mean errors reached 10%), and the static one typically 7% (15, many measured at room temperature, whose mean errors reached 21%), but no tested crystal had a moment on a 4d or 5d metal."}, "notes": ["Perturbation theory here doesn't take r²SCAN with spin, so the electronic permittivity is HSE06's, on the same structure.", "The indices and the reflectance, at normal incidence, hold well below the gap and above the vibrations, and the polarisability is by Clausius and Mossotti's relation. A single permittivity is a mean over directions, and the single index and the reflectance follow from the mean electronic permittivity. The principal indices are listed lowest first, and the birefringence is their spread.", "Tensors have x along a and y in the plane of a and b, and a Born tensor is that of the atom at its site's listed position, with a row for each direction of the field. An element's sites are numbered in the structure's order.", "The listed frequencies are harmonic, at Γ and transverse, with each degenerate set given once. Stability away from Γ wasn't calculated.", "The values leave out spin–orbit coupling.", "The remaining notes are on the crystal's structure and ground state.", "With spin–orbit coupling a gap in r²SCAN is usually too narrow, so it needn't be nearer the real one than the gap without.", "The magnetic orders were compared without spin–orbit coupling, which is strong on Os, and can change which is lowest.", "r²SCAN can choose the wrong magnetic order, or give one to a crystal that really has none."], "caution": "Some of these results are doubtful; see the notes after them.", "structure": {"cell": {"a": 5.449, "b": 5.615, "c": 9.495, "beta": 124.85}, "sites": [["Ca", "4e", 0.2627, 0.0529, 0.7497], ["Sc", "2a", 0, 0, 0], ["Os", "2d", 0.5, 0, 0.5], ["O", "4e", 0.1652, 0.0299, 0.2581], ["O", "4e", 0.2573, 0.6963, 0.0476], ["O", "4e", 0.3579, 0.2118, 0.0501]], "relaxed_in": "r²SCAN", "starting_structure": "a calculated one from the Materials Project"}, "values": {"static_permittivity": 20.8, "electronic_permittivity": 4.77, "ionic_permittivity": 16.0, "refractive_index": 2.18, "principal_refractive_indices": [2.163, 2.188, 2.197], "birefringence": 0.034, "reflectance_below_the_gap": 0.138, "electronic_polarisability_Å3_per_formula_unit": 15.8, "static_permittivity_tensor": [[20.2, 0, 0.1], [0, 20.0, 0], [0.1, 0, 22.2]], "electronic_permittivity_tensor": [[4.7, 0, -0.05], [0, 4.79, 0], [-0.05, 0, 4.81]], "born_charges_e": [{"site": "Ca", "mean": 2.44, "tensor": [[2.47, -0.13, -0.12], [-0.21, 2.44, 0.1], [0.06, 0.19, 2.4]]}, {"site": "Sc", "mean": 5.1, "tensor": [[5.0, -0.63, 0.87], [0.55, 5.23, 0.04], [-0.77, 0.28, 5.09]]}, {"site": "Os", "mean": 5.83, "tensor": [[5.81, -0.34, -0.4], [0.12, 5.89, -0.06], [0.21, -0.06, 5.79]]}, {"site": "O1", "mean": -2.63, "tensor": [[-1.85, -0.01, -0.38], [-0.14, -1.59, 0.14], [-0.27, 0.1, -4.45]]}, {"site": "O2", "mean": -2.63, "tensor": [[-3.25, 1.41, 0.13], [1.33, -2.95, -0.07], [0.26, -0.07, -1.69]]}, {"site": "O3", "mean": -2.64, "tensor": [[-2.78, -1.32, 0.13], [-1.41, -3.45, 0.29], [0.23, 0.33, -1.7]]}], "infrared_active_frequencies_cm-1": [102, 115, 145, 155, 166, 170, 171, 199, 213, 250, 265, 278, 286, 294, 299, 304, 305, 313, 320, 345, 357, 373, 380, 390, 420, 421, 458, 544, 551, 565, 565, 569, 577], "permittivity_that_each_adds": [0.03, 0.47, 0.0, 0.15, 0.25, 0.18, 1.81, 0.93, 0.56, 0.58, 0.03, 1.84, 1.73, 0.39, 0.21, 0.27, 0.05, 0.46, 1.0, 0.96, 0.01, 0.66, 0.38, 0.68, 0.05, 0.03, 0.02, 0.09, 0.83, 0.0, 0.71, 0.67, 0.0], "other_optical_frequencies_cm-1": [154, 172, 177, 182, 189, 210, 223, 239, 252, 271, 305, 317, 350, 374, 417, 421, 424, 450, 613, 614, 621, 731, 757, 789], "highest_polar_longitudinal_frequency_cm-1": 772}, "ground_state": {"method": "r²SCAN", "program": "dft", "energy_above_hull_meV_per_atom": 0, "magnetic_order": "antiferromagnetic"}, "notes_on_the_results": {"notes": ["Of the 16.0 that the ions add to the mean permittivity, 1.84 comes from the vibration at 278 cm⁻¹ (kinetic energy 45% O, 38% Sc and 14% Os), 1.81 from that at 171 cm⁻¹ (67% Ca, 17% Os and 14% O) and 1.73 from that at 286 cm⁻¹ (47% Sc, 38% O and 13% Os). The lowest vibration that adds 0.1 or more is at 115 cm⁻¹ (69% Os and 21% O), and adds 0.47. The polar vibrations' mean frequency, weighted by what each adds and taken over inverse squares, is 247 cm⁻¹.", "The lowest optical vibration's kinetic energy is 59% Os, 21% O and 14% Ca, and the highest one's 100% O.", "Where the gap without exact exchange is narrow or closed, as it is here, HSE06's electronic permittivity can be far off.", "The structure's symmetry forbids piezoelectricity.", "For comparison, the crystal was relaxed again and calculated wholly in PBEsol, with a U of 2.5 eV on Os. Its volume there is 1.2% smaller. Its gap on the k-mesh is then 0.87 eV. That gives a mean electronic permittivity of 6.19 and a static one of 22.4, with the lowest vibration at 99 cm⁻¹. That relaxation, and any run in PBEsol with phonons or Berry phases, count in this record's times, but not in its values.", "The remaining notes are on the crystal's structure and ground state.", "Without a U, the gap in r²SCAN of a compound with moments on an open d shell can be several times too narrow."]}, "run_times": {"this_property": ["r²SCAN finite-difference Γ-point phonons with their ground state (20 atoms, 96 k-points, spin-polarised): 11 min on 16 vCPUs (AMD EPYC).", "r²SCAN single point with Berry-phase polarisation, 31 runs (20 atoms, 245 k-points, spin-polarised): 17 to 85 s each on 16 vCPUs, summing to 24 min.", "HSE06 single point (20 atoms, 36 k-points, spin-polarised): 47 s on 16 vCPUs (AMD EPYC).", "HSE06 DFPT permittivity and Born charges with their ground state (20 atoms, 36 k-points, further k-points of its own for the field's response, spin-polarised): 11 min on 32 vCPUs (AMD EPYC).", "PBEsol+U single point (20 atoms, 36 k-points, spin-polarised): 16 s on 4 vCPUs (AMD EPYC).", "PBEsol+U single point, 2 runs (20 atoms, spin-polarised): 20 s (192 k-points) and 21 s (168 k-points) on 16 vCPUs (AMD EPYC).", "PBEsol+U relaxation (20 atoms, 72 k-points, spin-polarised, 5 steps): 17 s on 16 vCPUs (AMD EPYC).", "PBEsol+U single point with band energies, 2 runs (20 atoms, 168 k-points, spin-polarised): 21 s (bands at 33 k-points) and 46 s (bands at 280 k-points) on 16 vCPUs (AMD EPYC).", "PBEsol+U DFPT Γ-point phonons, permittivity and Born charges with their ground state (20 atoms, 96 k-points, further k-points of its own for the field's response, spin-polarised): 3.9 min on 16 vCPUs (Intel Xeon).", "Together these used 17 vCPU-hours."]}}